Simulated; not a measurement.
{"formula": "C16H36Ag2N8O8", "space_group": "P-1", "property": "band gap under pressure", "method": {"name": "r²SCAN+rVV10, from cells of slightly less and more volume with the shape and atoms relaxed, at 0 K", "program": "dft", "known_error": "In our tests of r²SCAN on nine mostly stiff crystals without moments, the gap's dE/d ln V was on average 1.0 eV from the measured one and its dE/dP 7 meV per GPa, though a soft crystal's error per GPa can be many times that."}, "notes": ["Its molecules, chains or layers are only weakly bound to one another, so the modulus, and any slope per GPa, is rough.", "The remaining notes are on the crystal's structure and ground state.", "r²SCAN+rVV10 puts Cu's and Ag's filled d levels too high, so such a compound's gap is typically 0.6 to 1.1 eV too narrow, and can close."], "structure": {"cell": {"a": 6.529, "b": 9.091, "c": 9.974, "alpha": 74.03, "beta": 79.48, "gamma": 86.37}, "sites": [["Ag", "2i", 0.133, 0.0617, 0.3706], ["C", "2i", 0.0436, 0.7186, 0.445], ["C", "2i", 0.0645, 0.5546, 0.436], ["C", "2i", 0.1184, 0.9295, 0.8692], ["C", "2i", 0.1544, 0.6945, 0.8005], ["C", "2i", 0.273, 0.7108, 1.0091], ["C", "2i", 0.3637, 0.9089, 0.6637], ["C", "2i", 0.4817, 0.9238, 0.8737], ["C", "2i", 0.4814, 0.3113, 0.1953], ["O", "2i", 0.1355, 0.2324, 0.5137], ["O", "2i", 0.206, 0.7986, 0.4108], ["O", "2i", 0.2317, 0.3297, 0.9061], ["O", "2i", 0.4157, 0.3336, 0.6416], ["N", "2i", 0.1543, 0.863, 0.7457], ["N", "2i", 0.2773, 0.8781, 0.958], ["N", "2i", 0.3142, 0.6392, 0.8896], ["N", "2i", 0.472, 0.1427, 0.2494], ["H", "2i", 0.0019, 0.6595, 0.8639], ["H", "2i", 0.0344, 0.1063, 0.0688], ["H", "2i", 0.0091, 0.5521, 0.3392], ["H", "2i", 0.1215, 0.0542, 0.8287], ["H", "2i", 0.1189, 0.6762, 0.0697], ["H", "2i", 0.1852, 0.6445, 0.7106], ["H", "2i", 0.2283, 0.5202, 0.4249], ["H", "2i", 0.2675, 0.4316, 0.9097], ["H", "2i", 0.2997, 0.3243, 0.8108], ["H", "2i", 0.3281, 0.3019, 0.585], ["H", "2i", 0.3652, 0.0333, 0.6254], ["H", "2i", 0.3936, 0.6723, 0.0742], ["H", "2i", 0.3923, 0.8583, 0.5745], ["H", "2i", 0.3626, 0.3499, 0.1287], ["H", "2i", 0.399, 0.1168, 0.0606], ["H", "2i", 0.446, 0.7131, 0.3779], ["H", "2i", 0.4507, 0.3609, 0.2854], ["H", "2i", 0.4872, 0.0484, 0.8334]], "relaxed_in": "r²SCAN+rVV10", "starting_structure": "a measured one from the Crystallography Open Database"}, "values": {"gap_slope_with_pressure_meV_per_GPa": 121, "gap_slope_with_log_volume_eV": -1.91, "least_direct_gap_slope_with_log_volume_eV": -1.93, "hydrostatic_bulk_modulus_GPa": 15.8}, "ground_state": {"method": "r²SCAN+rVV10", "program": "dft", "energy_above_hull_meV_per_atom": 182, "band_gap_eV": 3.77, "magnetic_order": "none"}, "notes_on_the_results": {"notes": ["With 2% less and more volume (steps of 0.02 in ln V), and the shape and atoms relaxed, the pressure changes by +0.34 and −0.29 GPa, which is a bulk modulus of 15.8 GPa. Each 1% of volume changes a by 0.01%, b by 0.27% and c by 0.68%, and the angles too.", "The r²SCAN+rVV10 gap changes by +39 meV when squeezed and by −38 meV when stretched, so dE/d ln V is −1.91 eV and dE/dP is 120.6 meV per GPa.", "The least direct gap changes by +40 meV when squeezed and by −37 meV when stretched, so its dE/d ln V is −1.93 eV and its dE/dP is 122.1 meV per GPa.", "The remaining notes are on the crystal's structure and ground state.", "Its volume ends 8% smaller than in the measured structure from which it began. The calculation leaves out thermal and zero-point expansion."]}, "run_times": {"this_property": ["r²SCAN+rVV10 relaxation in a fixed cell, 11 runs (70 atoms, 80 k-points): from 34 s (1 step) to 2.1 min (7 steps) on 16 vCPUs (AMD EPYC), summing to 17 min.", "r²SCAN+rVV10 single point with band energies, 3 runs (70 atoms, 24 k-points): from 23 s (bands at 56 k-points) to 26 s (bands at 55 k-points) on 16 vCPUs (AMD EPYC), summing to 72 s.", "Together these used 4.8 vCPU-hours."]}}